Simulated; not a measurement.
{"formula": "Sr3RhN3", "space_group": "P6_3/m", "property": "magnetic moments under pressure", "method": {"name": "r²SCAN, from cells of slightly less and more volume with the shape and atoms relaxed, at 0 K", "program": "dft", "known_error": "In our tests of r²SCAN on three strongly magnetic metals, the net moment's fall with pressure was within 12% of the measured one in two of them, but three times too small in YFe₂, and in 29 crystals whose d ln m/d ln V was 1 or more, another meta-GGA found no magnetic order in half, and typically differed by a factor of two in the rest."}, "notes": ["The remaining notes are on the crystal's structure and ground state.", "r²SCAN can give a metal moments that are too large, or that the real one lacks, and can choose the wrong order."], "caution": "The crystal's structure or ground state is in some doubt; see the notes after the results.", "values": {"log_moment_slope_with_log_volume": 0.81, "hydrostatic_bulk_modulus_GPa": 70.5}, "structure": {"cell": {"a": 7.675, "c": 5.297}, "sites": [["Sr", "6h", 0.363, 0.0941, 0.25], ["Rh", "2c", "1/3", "2/3", 0.25], ["N", "6h", 0.106, 0.7002, 0.25]], "relaxed_in": "r²SCAN", "starting_structure": "a calculated one from the Materials Project"}, "ground_state": {"method": "r²SCAN", "program": "dft", "energy_above_hull_meV_per_atom": 59, "magnetic_order": "ferromagnetic", "kind_of_order_is_decided_in_this_method": false}, "notes_on_the_results": {"notes": ["With 2% less and more volume (steps of 0.02 in ln V), and the shape and atoms relaxed, in the same magnetic order, the pressure changes by +1.49 and −1.33 GPa, which is a bulk modulus of 70.5 GPa. Each 1% of volume changes a by 0.38% and c by 0.25%.", "The integral of the spin density's size, which is 0.13 μB per atom, changes by −1.84% when squeezed and by +1.40% when stretched, so d ln m/d ln V is 0.81. The net moment changes by −0.012 and +0.007 μB per formula unit.", "The remaining notes are on the crystal's structure and ground state.", "The magnetic order is undecided, since the lowest states are too close to rank with confidence."]}, "run_times": {"this_property": ["r²SCAN relaxation in a fixed cell, 7 runs (14 atoms, 490 k-points, spin-polarised): from 32 s (1 step) to 48 s (4 steps) on 16 vCPUs (Intel Xeon), summing to 4.7 min."]}}